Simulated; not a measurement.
{"formula": "Ba2CdTe2F2", "space_group": "P-4m2", "property": "band gap", "method": {"name": "HSE06, without phonons or spin–orbit coupling, but for the values that name the coupling", "program": "dft", "known_error": "In our tests on 150 semiconductors to which it gave 1 to 4 eV, HSE06 missed the measured gap by 0.3 eV on average, and was up to about 1 eV too narrow in ionic ones."}, "notes": ["The change that spin–orbit coupling makes to the gap is from HSE06 made self-consistent with it.", "In our tests on 16 gaps under 4 eV, HSE06 with the coupling was 0.2 eV narrower than measured on average, and it can be 1 eV narrower in an ionic crystal."], "structure": {"cell": {"a": 4.494, "c": 9.688}, "sites": [["Ba", "2g", 0, 0.5, 0.3542], ["Cd", "1a", 0, 0, 0], ["Te", "2g", 0, 0.5, 0.82], ["F", "1c", 0.5, 0.5, 0.5], ["F", "1d", 0, 0, 0.5]], "relaxed_in": "r²SCAN+rVV10", "starting_structure": "a calculated one from the Open Quantum Materials Database"}, "values": {"band_gap_eV": 2.61, "gap_type": "direct", "valence_top_at": "Γ", "conduction_bottom_at": "Γ", "least_direct_gap_eV": 2.61, "band_gap_with_spin_orbit_eV": 2.34, "least_direct_gap_with_spin_orbit_eV": 2.34}, "ground_state": {"method": "r²SCAN+rVV10", "program": "dft", "energy_above_hull_meV_per_atom": 0, "band_gap_eV": 2.21, "band_gap_with_spin_orbit_eV": 1.98, "magnetic_order": "none"}, "run_times": {"this_property": ["HSE06 single point with band energies (7 atoms, 75 k-points, bands at 3 k-points): 18 s on 16 vCPUs (Intel Xeon).", "HSE06 single point (7 atoms, 18 k-points): 7 s on 16 vCPUs (Intel Xeon).", "HSE06+SOC single point (7 atoms, 18 k-points): 16 s on 16 vCPUs (AMD EPYC).", "Together these used 11 vCPU-minutes."]}}